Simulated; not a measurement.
{"formula": "CoSc7Cl12", "space_group": "R-3", "property": "spin–orbit splittings at the band edges", "method": {"name": "r²SCAN with spin–orbit coupling", "program": "dft", "known_error": "In our tests on 11 semiconductors with no atom heavier than tellurium, r²SCAN's split-off energies were typically 5% under the measured ones (in Carrier and Wei, arXiv:cond-mat/0403409), while its gaps are usually too narrow, and its spin splittings have had only one test against measurement (Sakano et al., arXiv:1205.3005)."}, "notes": ["The bands, and so the gap, were made self-consistent with spin–orbit coupling, with no atom moved.", "The crystal has an inversion, which with time reversal keeps every level twofold, so no band's spins are split.", "Coordinates of k are in the reciprocal axes of the conventional cell."], "caution": "The crystal's structure or ground state is in some doubt; see the notes after the results.", "values": {"r²SCAN_gap_without_the_coupling_eV": 0.23, "r²SCAN_gap_with_the_coupling_eV": 0.23, "valence_top_at": "Γ", "conduction_bottom_at": "zone-boundary point k = (0.5, 0, 0.5)", "valence_spin_splitting_meV": 0, "valence_spin_splitting_coefficient_α_eV_Å": 0, "conduction_spin_splitting_meV": 0, "conduction_spin_splitting_coefficient_α_eV_Å": 0}, "structure": {"cell": {"a": 13.233, "c": 9.245}, "sites": [["Co", "3a", 0, 0, 0], ["Sc", "3b", 0, 0, 0.5], ["Sc", "18f", 0.0433, 0.1657, 0.8555], ["Cl", "18f", 0.0215, 0.5857, 0.6557], ["Cl", "18f", 0.047, 0.17, 0.338]], "relaxed_in": "r²SCAN", "starting_structure": "a calculated one from the Materials Project"}, "ground_state": {"method": "r²SCAN", "program": "dft", "energy_above_hull_meV_per_atom": 0, "magnetic_order": "none"}, "notes_on_the_results": {"notes": ["Without the coupling, the conduction edge at the zone-boundary point k = (0.5, 0, 0.5) has three levels within 214 meV. With it, the second pair of levels there lies 159 meV higher than the first, and the third 216 meV higher. The closest fit to one threefold level has a split-off energy of 18 meV. That doesn't count as a value, since unrelated levels can fit so small an energy by chance.", "Without the coupling, the valence edge isn't a threefold level that lies clear of the other bands, so it gets no split-off energy.", "The remaining notes are on the crystal's structure and ground state.", "In r²SCAN, a gap as narrow as this crystal's is often half the real one, or less."]}, "run_times": {"this_property": ["r²SCAN+SOC single point with band energies (20 atoms, 28 k-points, with a search for the band edges over many further k-points): 32 s on 16 vCPUs (AMD EPYC)."]}}